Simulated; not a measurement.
{"formula": "C38H34N6", "space_group": "P-1", "property": "electric field gradients and quadrupole couplings", "method": {"name": "r²SCAN+rVV10", "program": "dft", "known_error": "In our tests on 74 crystals, 83 quadrupole couplings of various elements lay typically 10% from the measured ones, and within 25% four times in five, though small ones can be far off."}, "notes": ["The gradients are for atoms at rest. Vzz is the tensor's principal value of largest size. A coupling is the size of eQVzz/h, for the isotope's tabulated quadrupole moment Q (Stone, IAEA, INDC(NDS)-0833, 2021). A site's number counts its element's sites in the structure's order.", "Our tests had no ²H, and no ¹⁴N in a molecule. Where water or a CH₃, NH₃ or NH₄ group turns, a measured coupling is an average, and can be far smaller."], "caution": "The crystal's structure or ground state is in some doubt; see the notes after the results.", "structure": {"cell": {"a": 9.136, "b": 9.414, "c": 10.246, "alpha": 79.92, "beta": 65.81, "gamma": 62.85}, "sites": [["C", "2i", 0.0033, 0.0665, 0.0149], ["C", "2i", 0.0193, 0.8615, 0.6235], ["C", "2i", 0.0462, 0.0855, 0.2368], ["C", "2i", 0.0674, 0.8769, 0.835], ["C", "2i", 0.0719, 0.1683, 0.9111], ["C", "2i", 0.0973, 0.294, 0.941], ["C", "2i", 0.1567, 0.3674, 0.8124], ["C", "2i", 0.1688, 0.2867, 0.7038], ["C", "2i", 0.2006, 0.7711, 0.5509], ["C", "2i", 0.2272, 0.3151, 0.5543], ["C", "2i", 0.2484, 0.7815, 0.765], ["C", "2i", 0.248, 0.4191, 0.27], ["C", "2i", 0.2724, 0.7239, 0.397], ["C", "2i", 0.3063, 0.2615, 0.317], ["C", "2i", 0.3052, 0.4555, 0.1259], ["C", "2i", 0.3134, 0.7311, 0.6244], ["C", "2i", 0.42, 0.136, 0.2141], ["C", "2i", 0.4228, 0.3318, 0.0255], ["C", "2i", 0.4782, 0.1742, 0.0691], ["H", "2i", 0.072, 0.109, 0.4296], ["H", "2i", 0.075, 0.326, 0.0457], ["H", "2i", 0.1186, 0.088, 0.71], ["H", "2i", 0.1874, 0.014, 0.1836], ["H", "2i", 0.1524, 0.5135, 0.349], ["H", "2i", 0.1888, 0.4678, 0.7968], ["H", "2i", 0.1677, 0.7335, 0.3657], ["H", "2i", 0.2476, 0.4243, 0.524], ["H", "2i", 0.2571, 0.5785, 0.092], ["H", "2i", 0.3297, 0.8031, 0.3281], ["H", "2i", 0.3382, 0.7489, 0.8202], ["H", "2i", 0.3772, 0.6021, 0.3744], ["H", "2i", 0.4179, 0.1027, 0.8101], ["H", "2i", 0.4548, 0.6595, 0.5705], ["H", "2i", 0.4305, 0.9222, 1.0089], ["H", "2i", 0.4563, 0.9638, 0.3615], ["H", "2i", 0.4702, 0.3582, 0.9125], ["N", "2i", 0.1172, 0.1674, 0.7656], ["N", "2i", 0.2569, 0.2194, 0.4607], ["N", "2i", 0.4696, 0.9799, 0.2579]], "relaxed_in": "r²SCAN+rVV10", "starting_structure": "a measured one from the Crystallography Open Database"}, "values": {"sites": {"C1": {"Vzz_1e21_V_per_m2": 1.58, "asymmetry": 0.64}, "C2": {"Vzz_1e21_V_per_m2": 3.03, "asymmetry": 0.05}, "C3": {"Vzz_1e21_V_per_m2": 2.85, "asymmetry": 0.15}, "C4": {"Vzz_1e21_V_per_m2": 2.14, "asymmetry": 0.61}, "C5": {"Vzz_1e21_V_per_m2": -2.33, "asymmetry": 0.14}, "C6": {"Vzz_1e21_V_per_m2": 1.94, "asymmetry": 0.4}, "C7": {"Vzz_1e21_V_per_m2": 2.14, "asymmetry": 0.17}, "C8": {"Vzz_1e21_V_per_m2": -2.29, "asymmetry": 0.35}, "C9": {"Vzz_1e21_V_per_m2": 3.08, "asymmetry": 0.29}, "C10": {"Vzz_1e21_V_per_m2": 2.8, "asymmetry": 0.22}, "C11": {"Vzz_1e21_V_per_m2": 2.92, "asymmetry": 0.09}, "C12": {"Vzz_1e21_V_per_m2": 2.53, "asymmetry": 0.26}, "C13": {"Vzz_1e21_V_per_m2": 0.71, "asymmetry": 0.58}, "C14": {"Vzz_1e21_V_per_m2": -1.83, "asymmetry": 0.39}, "C15": {"Vzz_1e21_V_per_m2": 2.25, "asymmetry": 0.14}, "C16": {"Vzz_1e21_V_per_m2": 2.63, "asymmetry": 0.25}, "C17": {"Vzz_1e21_V_per_m2": -2.71, "asymmetry": 0.77}, "C18": {"Vzz_1e21_V_per_m2": 2.9, "asymmetry": 0.16}, "C19": {"Vzz_1e21_V_per_m2": 1.65, "asymmetry": 0.47}, "H1": {"Vzz_1e21_V_per_m2": 2.79, "asymmetry": 0.07, "isotope": "2H", "quadrupole_coupling_size_MHz": 0.193, "highest_NQR_line_MHz": 0.148}, "H2": {"Vzz_1e21_V_per_m2": 2.98, "asymmetry": 0.06, "isotope": "2H", "quadrupole_coupling_size_MHz": 0.206, "highest_NQR_line_MHz": 0.157}, "H3": {"Vzz_1e21_V_per_m2": 3.61, "asymmetry": 0.14, "isotope": "2H", "quadrupole_coupling_size_MHz": 0.249, "highest_NQR_line_MHz": 0.195}, "H4": {"Vzz_1e21_V_per_m2": 2.9, "asymmetry": 0.06, "isotope": "2H", "quadrupole_coupling_size_MHz": 0.2, "highest_NQR_line_MHz": 0.153}, "H5": {"Vzz_1e21_V_per_m2": 2.92, "asymmetry": 0.07, "isotope": "2H", "quadrupole_coupling_size_MHz": 0.202, "highest_NQR_line_MHz": 0.155}, "H6": {"Vzz_1e21_V_per_m2": 2.95, "asymmetry": 0.06, "isotope": "2H", "quadrupole_coupling_size_MHz": 0.204, "highest_NQR_line_MHz": 0.156}, "H7": {"Vzz_1e21_V_per_m2": 2.83, "asymmetry": 0.03, "isotope": "2H", "quadrupole_coupling_size_MHz": 0.196, "highest_NQR_line_MHz": 0.148}, "H8": {"Vzz_1e21_V_per_m2": 2.64, "asymmetry": 0.06, "isotope": "2H", "quadrupole_coupling_size_MHz": 0.182, "highest_NQR_line_MHz": 0.14}, "H9": {"Vzz_1e21_V_per_m2": 2.92, "asymmetry": 0.08, "isotope": "2H", "quadrupole_coupling_size_MHz": 0.202, "highest_NQR_line_MHz": 0.155}, "H10": {"Vzz_1e21_V_per_m2": 2.66, "asymmetry": 0.02, "isotope": "2H", "quadrupole_coupling_size_MHz": 0.184, "highest_NQR_line_MHz": 0.139}, "H11": {"Vzz_1e21_V_per_m2": 2.82, "asymmetry": 0.06, "isotope": "2H", "quadrupole_coupling_size_MHz": 0.195, "highest_NQR_line_MHz": 0.149}, "H12": {"Vzz_1e21_V_per_m2": 2.81, "asymmetry": 0.03, "isotope": "2H", "quadrupole_coupling_size_MHz": 0.194, "highest_NQR_line_MHz": 0.147}, "H13": {"Vzz_1e21_V_per_m2": 3.65, "asymmetry": 0.16, "isotope": "2H", "quadrupole_coupling_size_MHz": 0.252, "highest_NQR_line_MHz": 0.199}, "H14": {"Vzz_1e21_V_per_m2": 2.91, "asymmetry": 0.06, "isotope": "2H", "quadrupole_coupling_size_MHz": 0.201, "highest_NQR_line_MHz": 0.154}, "H15": {"Vzz_1e21_V_per_m2": 2.91, "asymmetry": 0.08, "isotope": "2H", "quadrupole_coupling_size_MHz": 0.201, "highest_NQR_line_MHz": 0.155}, "H16": {"Vzz_1e21_V_per_m2": 3.72, "asymmetry": 0.15, "isotope": "2H", "quadrupole_coupling_size_MHz": 0.257, "highest_NQR_line_MHz": 0.203}, "H17": {"Vzz_1e21_V_per_m2": 2.9, "asymmetry": 0.06, "isotope": "2H", "quadrupole_coupling_size_MHz": 0.201, "highest_NQR_line_MHz": 0.154}, "N1": {"Vzz_1e21_V_per_m2": -5.87, "asymmetry": 0.24, "Vzz_axis": "at 89° to the line to its nearest atom, an H", "isotope": "14N", "quadrupole_coupling_size_MHz": 2.9, "highest_NQR_line_MHz": 2.35}, "N2": {"Vzz_1e21_V_per_m2": -8.45, "asymmetry": 0.06, "Vzz_axis": "at 56° to its shortest bond (to C)", "isotope": "14N", "quadrupole_coupling_size_MHz": 4.18, "highest_NQR_line_MHz": 3.2}, "N3": {"Vzz_1e21_V_per_m2": -8.81, "asymmetry": 0.19, "Vzz_axis": "at 77° to the line to its nearest atom, an H", "isotope": "14N", "quadrupole_coupling_size_MHz": 4.35, "highest_NQR_line_MHz": 3.47}}}, "ground_state": {"method": "r²SCAN+rVV10", "program": "dft", "energy_above_hull_meV_per_atom": 170, "magnetic_order": "none"}, "notes_on_the_results": {"notes": ["By Löwdin's projections, N1's p orbital along the axis of Vzz holds 1.54 electrons, and the two across it 1.24 each on average; N2's p orbital along the axis of Vzz holds 1.60 electrons, and the two across it 1.17 each on average; N3's p orbital along the axis of Vzz holds 1.72 electrons, and the two across it 1.27 each on average. These counts move charge from anions to cations, so they compare only between sites with like neighbours, and to about 0.03 electron. In our tests such counts followed large changes of a gradient, but not always those of about 10%.", "The remaining notes are on the crystal's structure and ground state.", "In our tests on crystals of molecules, so narrow a gap in r²SCAN+rVV10 was typically 25 to 40% narrower than HSE06's, which may itself be too narrow."]}, "run_times": {"this_property": ["r²SCAN+rVV10 single point with electric field gradients (78 atoms, 4×4×4 k-mesh): 40 s on 16 vCPUs (Intel Xeon).", "r²SCAN+rVV10 single point (78 atoms, 4×4×4 k-mesh): 71 s on 16 vCPUs (Intel Xeon).", "Together these used 30 vCPU-minutes."]}}